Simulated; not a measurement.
{"formula": "La3Co7Al2", "space_group": "R-3m", "property": "magnetic ground state among collinear orders", "method": {"name": "r²SCAN", "program": "dft", "known_error": "On metals of V to Ni other than oxides and halides in our tests, it told rightly whether a magnet has a net moment or is an antiferromagnet in 82 of 96, made strong magnets' net moments 14% too large on average, and gave moments to 13 of 22 that have no magnetic order. Its competing phases and elements may have used any of our builds. Put on one zero, their energies agreed within 0.13 meV per atom in nine of ten, but about one magnetic run in fifty ended in another state."}, "notes": ["The moments are spins alone, and a site's is that within a sphere whose radius is about 0.4 of its atom's shortest bond.", "A label such as La2 counts that element's sites, in the structure's order.", "r²SCAN puts the magnetic metals Cr, Fe and Co too low in energy beside many of their compounds, so one that has been made can seem unstable, most of all where that element is among its competing phases.", "Plain r²SCAN's moments in the antiferromagnetic metals that we tested were about right where the measured ones are large, but 1 to 2 μB too high where those are about 2 μB or less. Plain r²SCAN also gives moments, small or large, to many metals that have no magnetic order."], "caution": "Some of these results are doubtful; see the notes after them.", "values": {"magnetic_order": "antiferromagnetic", "kind_of_order_is_decided_in_this_method": true, "net_moment_μB_per_formula_unit": 0.0, "site_moments_μB": {"La2": [0.31, -0.31], "Co1": [1.77, -1.77], "Co2": [1.36, -1.36]}, "list_of_orders": [{"order": "the ground state's order (spins opposed in none of the Co2–Co2 pairs at 2.52 Å, none of the Co1–Co2 pairs at 2.52 Å, none of the Co2–Co2 pairs at 2.75 Å and all at 3.98 Å)", "energy_meV_per_magnetic_atom": -22}, {"order": "parallel spins", "energy_meV_per_magnetic_atom": 0}, {"order": "spins opposed in none of the Co2–Co2 pairs at 2.52 Å, half of the Co1–Co2 pairs at 2.52 Å, none of the Co2–Co2 pairs at 2.75 Å and all at 3.98 Å", "energy_meV_per_magnetic_atom": 27}]}, "structure": {"cell": {"a": 5.335, "c": 23.835}, "sites": [["La", "3a", 0, 0, 0], ["La", "6c", 0, 0, 0.1398], ["Co", "3b", 0, 0, 0.5], ["Co", "18h", 0.174, 0.826, 0.2513], ["Al", "6c", 0, 0, 0.3291]], "relaxed_in": "r²SCAN", "starting_structure": "a guess, made by putting other elements into a known structure and scaling its cell"}, "ground_state": {"method": "r²SCAN", "program": "dft", "energy_above_hull_meV_per_atom": 137}, "notes_on_the_results": {"notes": ["By their coarse meshes of k-points, the list's energies can be several meV off.", "Spins are parallel out to 2.79 Å, and opposed in all of the Co2–Co2 pairs at 3.91 Å and in none at 4.30 Å. The spins form (001) layers 2.0 to 3.9 Å apart, three up and three down.", "This is the lowest state found from 18 collinear starts. The list's distances and energies, per Co, are from rougher runs with fewer k-points, on the structure relaxed from parallel spins. With the two compared states relaxed and with the full k-points, this state lies 27 meV per Co below parallel spins. The list leaves out further states, from +32 up."]}}